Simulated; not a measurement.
{"formula": "Nb3Br8", "space_group": "R-3m", "property": "relaxed structure and ground state", "method": {"name": "LDA", "program": "dft", "in_general": "The crystal is relaxed with density functional theory in a plane-wave PAW code, using LDA, the local density approximation, with spin. DFT starts from a learned potential's guess (PET-MAD or PET-OMat) where that lies near the starting structure, and from the starting structure too where the guess goes far. A few collinear magnetic orders are tried wherever a moment survives, and the relaxation keeps the starting symmetry unless such an order lowers it. All this is at 0 K, for perfectly ordered crystals, without zero-point energy, spin–orbit coupling, a Hubbard U or long-range dispersion forces.", "caveats": ["Its PAW files were made for PBE, and in tests two programs' LDA formation energies typically differed by 0.01 eV per atom, and by 0.02 in oxides."]}, "structure": {"cell": {"a": 6.953, "c": 37.892}, "sites": [["Nb", "18h", 0.1361, 0.8639, 0.4157], ["Br", "6c", 0, 0, 0.2146], ["Br", "6c", 0, 0, 0.3646], ["Br", "18h", 0.163, 0.837, 0.9552], ["Br", "18h", 0.1669, 0.8331, 0.5387]], "relaxed_in": "LDA", "starting_structure": "a measured one from the Crystallography Open Database", "before_relaxation": {"space_group": "R-3m", "cell": {"a": 7.08, "c": 38.975}, "sites": [["Nb", "18h", 0.1357, 0.8643, 0.4159], ["Br", "6c", 0, 0, 0.2152], ["Br", "6c", 0, 0, 0.3648], ["Br", "18h", 0.163, 0.837, 0.9545], ["Br", "18h", 0.1663, 0.8337, 0.5398]]}}, "values": {"volume_Å3_per_atom": 24.04, "density_g_per_cm3": 5.76, "formation_energy_eV_per_atom": -0.996, "band_gap_eV": 0.06, "least_direct_gap_eV": 0.06, "magnetic_order": "none"}, "measured": ["Measured at an unlisted temperature: a = 7.080 Å and c = 38.975 Å (Journal of the Less-Common Metals 11, 31, 1966; COD 1539108). The relaxed volume is 6.2% smaller. In the measured cell, the relaxed fractional coordinates put every atom within 0.05 Å of its measured place."], "notes_on_the_results": {"notes": ["Relaxed Nb₃Br₈: space group R-3m, 22 atoms in the primitive cell, 24.04 Å³ per atom, 5.76 g/cm³", "Neighbours: Nb has 6 Br at 2.53 to 2.75 Å and 2 Nb at 2.84 Å [NbBr₆ octahedron, angles 80 to 111°]. Br1 has 3 Nb at 2.75 Å. Br2 has 3 Nb at 2.54 Å. Br3 has 2 Nb at 2.65 Å (102° apart). Br4 has 2 Nb at 2.53 Å (68° apart).", "The strongest bonds, judged by their lengths, form layers, and the shortest contact between those is Br–Br at 3.54 Å.", "Formation energy: −0.996 eV per atom, from bcc Nb (space group Im-3m) and solid Br₂ (space group Cmce).", "Magnetism: no moments. No lower state came from starting with parallel or opposed spins.", "Band gap (LDA): 0.06 eV, direct, at the zone-boundary point k = (0, 0, 1.5). Here k is in the reciprocal axes of the conventional cell."]}, "run_times": {"this_calculation": ["LDA single point, 7 runs (22 atoms): from 6 s to 25 s (both of those: 49 k-points, spin-polarised, light settings) on 4 vCPUs (AMD EPYC), summing to 86 s.", "LDA single point, 4 runs (spin-polarised, light settings): from 9 s (22 atoms, 49 k-points) to 24 s (44 atoms, 64 k-points) on 16 vCPUs, summing to 75 s.", "LDA relaxation (22 atoms, 32 k-points, 7 steps): 14 s on 4 vCPUs (AMD EPYC).", "LDA relaxation, 2 runs (22 atoms): 6 s (196 k-points, 2 steps) and 12 s (81 k-points, 4 steps) on 16 vCPUs (AMD EPYC).", "LDA single point with band energies (22 atoms, 108 k-points, bands at 50 k-points): 20 s on 16 vCPUs (AMD EPYC).", "LDA single point with band energies (22 atoms, 108 k-points, bands at 3 k-points): 9 s on 4 vCPUs (AMD EPYC).", "Together these used 37 vCPU-minutes."]}}